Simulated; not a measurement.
{"material": "amorphous Hf₅₂Ta₄₈ oxide", "nominal_atomic_percent": {"Hf": 16.05, "O": 69.14, "Ta": 14.81}, "how_its_cells_were_made": "The learned potential PET-MAD-S 1.6 cooled 6 melts of about 99 atoms (starting temperature 4400 to 4500 K) at 96 to 99 K/ps, with its pressure corrected to DFT's, to 45% of their starting temperature, and then to 300 K in a few ps. VASP, in r²SCAN+rVV10 without spin, then relaxed each glass's atoms and volume at 0 K. Springs kept the hot anions from pairing. So fast a quench leaves more disorder than a real glass has, and the composition may really crystallise or unmix.", "cell": "Number 1 of 6. One cell's values scatter about the glass's.", "atoms_in_the_cell": {"Hf": 16, "O": 67, "Ta": 14}, "structure": {"method": "A learned potential's quench, last relaxed in r²SCAN+rVV10 by our DFT code.", "cubic_cell_side_angstrom": 10.717, "positions_angstrom": {"Hf": [[2.36, 5.58, 3.33], [1.25, 3.78, 7.19], [5.69, 6.45, 3.16], [9.82, 6.23, 3.43], [2.0, 3.31, 0.22], [7.31, 1.3, 0.49], [7.71, 8.87, 2.08], [5.09, 0.78, 2.84], [10.18, 9.46, 4.41], [8.82, 5.97, 6.72], [4.48, 7.81, 0.7], [3.23, 8.83, 3.79], [3.9, 2.22, 8.37], [5.05, 4.01, 0.96], [7.18, 3.15, 8.57], [0.62, 10.7, 7.54]], "O": [[4.12, 5.25, 4.38], [10.59, 1.83, 7.77], [6.77, 2.03, 4.07], [2.01, 3.06, 8.86], [6.79, 0.0, 2.0], [5.25, 6.88, 9.55], [3.2, 10.4, 4.96], [7.68, 5.15, 8.19], [3.61, 7.12, 2.51], [7.85, 2.27, 6.74], [7.52, 7.84, 0.24], [0.85, 9.27, 6.08], [2.43, 8.3, 0.55], [5.76, 8.37, 2.08], [10.21, 7.44, 5.04], [10.42, 6.86, 7.49], [5.32, 8.97, 7.05], [1.24, 9.13, 3.17], [2.27, 7.27, 4.73], [3.77, 10.09, 2.04], [5.12, 7.96, 4.55], [6.21, 4.43, 2.76], [2.43, 1.02, 7.14], [3.26, 3.33, 6.37], [8.62, 5.17, 4.77], [9.96, 4.15, 6.83], [0.9, 6.5, 2.07], [8.08, 2.68, 1.74], [1.0, 2.59, 5.56], [8.0, 7.5, 8.6], [4.7, 6.29, 7.05], [8.09, 9.24, 4.21], [9.12, 4.65, 2.4], [5.34, 3.65, 7.81], [3.01, 4.33, 1.73], [9.82, 0.13, 2.87], [7.42, 7.26, 6.04], [4.94, 1.35, 6.69], [6.34, 1.61, 9.45], [3.92, 3.43, 10.18], [7.6, 6.94, 3.04], [1.57, 10.16, 9.21], [4.08, 2.11, 4.04], [0.37, 4.43, 10.55], [0.79, 10.2, 0.89], [0.13, 2.61, 1.47], [5.49, 2.07, 1.34], [0.68, 5.11, 4.14], [9.7, 8.21, 2.43], [3.82, 0.77, 9.67], [9.98, 0.38, 5.69], [9.66, 9.83, 8.31], [2.25, 1.39, 0.85], [8.41, 10.24, 0.13], [6.39, 4.31, 5.38], [2.53, 8.0, 7.66], [5.75, 10.49, 4.52], [7.35, 10.34, 6.5], [10.38, 8.0, 10.47], [4.18, 9.06, 9.79], [1.6, 1.19, 3.67], [9.26, 2.64, 4.27], [6.44, 4.33, 10.21], [5.42, 6.05, 1.1], [8.67, 2.71, 10.0], [8.68, 5.52, 0.03], [1.92, 5.57, 6.83]], "Ta": [[9.75, 2.25, 6.02], [7.76, 3.71, 3.66], [4.76, 4.66, 6.14], [6.49, 1.11, 5.76], [7.15, 6.2, 9.88], [6.62, 8.81, 5.48], [1.19, 7.3, 6.41], [4.34, 7.9, 8.12], [8.93, 8.83, 9.65], [2.75, 1.52, 5.24], [2.71, 10.36, 10.61], [0.6, 0.94, 2.17], [9.44, 3.87, 0.63], [0.68, 8.24, 1.36]]}}, "density": {"method": "The volume that VASP's r²SCAN+rVV10 gave after the learned potential's quench.", "known_error": "It was 4% from the measured density (root mean square) in 45 oxide glasses and dense films.", "g_per_cm3": 8.72}, "thermal_conductivity": {"method": "Calculated by the harmonic theory of Allen and Feldman, in r²SCAN+rVV10 without spin, by our plane-wave PAW DFT code. That relaxed the cell's atoms again at its volume, to 0.003 eV/Å, and found its force constants by perturbation theory, at 500 eV and Γ. They were interpolated to 4×4×4 wavevectors, with the long-ranged forces of the Born charges. A mode's diffusivity sums its couplings to the others by the heat flux, and we gave that sum's delta function a Gaussian's standard deviation of 1.1 meV, which is four spacings of the lower half of the modes. The modes have Bose–Einstein statistics, and the structure is frozen at every temperature. Anharmonicity, the long free paths of sound waves, any electrons' heat and a film's interfaces are left out.", "known_error": "It usually reads low, and it failed its check on films. For about 55 bulk oxide glasses at room temperature, it gave a median 0.8 of the measured value, and 0.65 to 1.1 for eight in ten. About a quarter of those were measured as diffusivities, which we multiplied by our own heat capacities. For 19 oxide and nitride films the median was 0.8 too, but that range was 0.5 to 1.6, and it predicted the changes between one laboratory's films no better than assuming none. In–Zn and In–Ga–Zn oxides read 0.45 to 0.75, and no oxide of Hf or Zr could be checked. Other temperatures are nearly unchecked, and the cold values can be much lower still, as Si₃N₄'s was at 100 K.", "at_300_k_w_per_m_k": 0.816, "along_x_y_and_z_at_300_k_w_per_m_k": [0.849, 0.815, 0.784], "by_temperature_w_per_m_k": {"100 K": 0.401, "150 K": 0.551, "200 K": 0.666, "250 K": 0.752, "300 K": 0.816, "400 K": 0.898, "500 K": 0.945, "600 K": 0.974}}, "dielectric_response": {"method": "Perturbation theory in r²SCAN+rVV10 by our DFT code, on a shifted 2×2×2 mesh, with the ions' part from the harmonic modes at Γ. One soft mode can dominate that part in a cell.", "known_error": "These weren't themselves checked against measurements. In 356 oxide cells both constants were a median 2% above those of a method in VASP, whose static constant erred by about 25% against measured oxides. That one was 1.6 to 1.8 times too high for five of nine films with much La or Zr, and only 0.4 to 0.6 of the four highest measured constants, those of Nb₂O₅, SrTa₂O₆, LaLuO₃ and a bismuth borate.", "electronic_dielectric_constant": 4.47, "static_dielectric_constant": 20.9, "mean_born_charges_e": {"Hf": 5.19, "O": -2.52, "Ta": 6.15}}, "run_times": ["r²SCAN+rVV10 relaxation, perturbation theory with a field and Allen–Feldman sums in our DFT code (97 atoms): 649 s on 16 vCPUs (AMD EPYC)."]}